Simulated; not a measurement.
{"formula": "Au2(Se2O5)(SeO3)2", "space_group": "C2/c", "property": "refractive index and optical absorption", "method": {"name": "r²SCAN by independent particles, moved to HSE06's gap, without excitons, local fields, phonons or spin–orbit coupling", "program": "dft", "known_error": "In our tests on 54 crystals with direct gaps over 1.2 eV, it missed the refractive index measured below the gap by 3% on average, while Abbe numbers were about a quarter too high, and absorption near the edge was often only half the measured."}, "notes": ["Local fields, which are strong in a molecule or a molecular ion, would lower the index most along its bonds, and can halve the birefringence. If p, d or f levels of Au form a band edge, spin–orbit coupling mixes them, which can brighten a weak or forbidden transition, though not one that parity forbids.", "The onsets share the error of HSE06's gap. In our tests on 150 semiconductors to which it gave 1 to 4 eV, HSE06 missed the measured gap by 0.3 eV on average, and was up to about 1 eV too narrow in ionic ones.", "The remaining notes are on the crystal's structure and ground state.", "In our tests on compounds of Rh, Ir, Pd, Pt or Au with oxygen or a halogen, the gap in r²SCAN was typically 30 to 50% narrower than HSE06's, which may itself be too wide."], "caution": "Some of these results are doubtful; see the notes after them.", "structure": {"cell": {"a": 20.503, "b": 4.189, "c": 13.412, "beta": 115.25}, "sites": [["Au", "4a", 0, 0, 0], ["Au", "4c", 0.25, 0.25, 0], ["Se", "8f", 0.0757, 0.2509, 0.2486], ["Se", "8f", 0.1675, 0.2377, 0.5877], ["O", "4e", 0, 0.0173, 0.25], ["O", "8f", 0.0342, 0.3575, 0.1096], ["O", "8f", 0.0966, 0.0102, 0.499], ["O", "8f", 0.1285, 0.0451, 0.7537], ["O", "8f", 0.1772, 0.4122, 0.4777], ["O", "8f", 0.2337, 0.0501, 0.1243]], "relaxed_in": "r²SCAN", "starting_structure": "a measured one from the Crystallography Open Database"}, "values": {"refractive_index_at_long_wavelengths": 2.07, "electronic_permittivity": 4.29, "refractive_index_at_589_nm": 2.16, "refractive_index_at_589_nm_by_polarisation": {"nearly perpendicular to the ab plane": 2.07, "along b": 2.11, "at 4° from a": 2.29}, "birefringence_at_long_wavelengths": 0.191, "birefringence_at_589_nm": 0.223, "abbe_number": 15, "onset_of_direct_absorption_at_1_per_μm_eV": 3.31, "onset_above_band_gap_eV": 0.32, "onset_of_direct_absorption_at_10_per_μm_eV": 3.46, "direct_absorption_at_589_nm_per_μm": 0, "efficiency_of_an_ideal_solar_cell_0.5_μm_thick_by_direct_absorption_percent": 2.0}, "ground_state": {"method": "r²SCAN", "program": "dft", "energy_above_hull_meV_per_atom": 0, "magnetic_order": "none"}, "notes_on_the_results": {"notes": ["Every transition is moved up by 1.11 eV, which makes the least direct gap 3.26 eV, as in HSE06. The band gap in HSE06 is 2.99 eV, and without phonons nothing is absorbed between the two.", "The transition across r²SCAN's least direct gap, at Γ, is forbidden or nearly so: its Kane energy 2|p|²/m is under 0.01 eV. The first transition at that point whose mean Kane energy is 1 eV or more lies 1.52 eV higher.", "The polarisations' onsets lie close together: their spread, from where one reaches 1 per μm to where all do, is 0.05 eV.", "Up to 10 eV, the mean ε₂, smoothed, has 5 peaks, of which the lowest in energy and the most prominent are 1.7 at 3.6 eV, 3.2 at 5.0 eV, 4.2 at 6.4 eV and 4.1 at 7.3 eV.", "Sunlight (AM1.5G) offers 1.9 mA/cm² above the band gap of 2.99 eV, of which a film 500 nm thick on a mirror, with no reflection at its front, absorbs 0.8 by direct transitions. With only the radiative loss of a perfect absorber with that gap, a film's efficiency would be 2.0%.", "Spin–orbit coupling, which is left out, widens the least direct gap by 0.08 eV, and may move the onsets by as much."]}, "run_times": {"this_property": ["HSE06 single point with band energies (34 atoms, 24 k-points, bands at 5 k-points): 68 s on 32 vCPUs (AMD EPYC).", "r²SCAN single point with independent-particle optics, 2 runs (34 atoms, 40 k-points): 21 s (1 k-point for the optics, 50 empty bands) and 6.8 min (108 empty bands) on 16 vCPUs (AMD EPYC).", "Together these used 2.5 vCPU-hours."]}}